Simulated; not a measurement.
{"formula": "Li4Ba2SrAs4", "space_group": "Immm", "property": "spin–orbit splittings at the band edges", "method": {"name": "r²SCAN with spin–orbit coupling", "program": "dft", "known_error": "In our tests on 11 semiconductors with no atom heavier than tellurium, r²SCAN's split-off energies were typically 5% under the measured ones (in Carrier and Wei, arXiv:cond-mat/0403409), while its gaps are usually too narrow, and its spin splittings have had only one test against measurement (Sakano et al., arXiv:1205.3005)."}, "notes": ["The bands, and so the gap, were made self-consistent with spin–orbit coupling, with no atom moved.", "The crystal has an inversion, which with time reversal keeps every level twofold, so no band's spins are split.", "Coordinates of k are in the reciprocal axes of the conventional cell."], "caution": "The crystal's structure or ground state is in some doubt; see the notes after the results.", "structure": {"cell": {"a": 4.716, "b": 7.014, "c": 15.432}, "sites": [["Li", "8l", 0, 0.1945, 0.1739], ["Ba", "4i", 0, 0, 0.3672], ["Sr", "2b", 0, 0.5, 0.5], ["As", "4g", 0, 0.3209, 0], ["As", "4j", 0.5, 0, 0.2083]], "relaxed_in": "r²SCAN", "starting_structure": "a calculated one from the Open Quantum Materials Database"}, "values": {"r²SCAN_gap_without_the_coupling_eV": 0.29, "r²SCAN_gap_with_the_coupling_eV": 0.28, "valence_top_at": "zone-boundary point k = (0, 0, 1)", "conduction_bottom_at": "near k = (0, 0.49, 0.01)", "valence_spin_splitting_meV": 0, "valence_spin_splitting_coefficient_α_eV_Å": 0, "conduction_spin_splitting_meV": 0, "conduction_spin_splitting_coefficient_α_eV_Å": 0}, "ground_state": {"method": "r²SCAN", "program": "dft", "energy_above_hull_meV_per_atom": 2, "magnetic_order": "none"}, "notes_on_the_results": {"notes": ["Without the coupling, neither edge is a threefold level that lies clear of the other bands, so no split-off energy is given.", "The remaining notes are on the crystal's structure and ground state.", "In r²SCAN, a gap as narrow as this crystal's is often half the real one, or less."]}, "run_times": {"this_property": ["r²SCAN+SOC single point with band energies (11 atoms, 60 k-points, with a search for the band edges over many further k-points): 31 s on 16 vCPUs (AMD EPYC)."]}}